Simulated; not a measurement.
{"formula": "Sc3HgO", "space_group": "Pm-3m", "property": "optical response and colour of a metal", "method": {"name": "r²SCAN", "program": "dft", "known_error": "In our tests on 21 metals, its reflectance near 633 nm missed the measured one by 4 percentage points in the median, but by 19 to 28 in copper, TiN and AuAl₂, and in an earlier test by 38 in VN."}, "notes": ["The spectrum is that of independent particles, without local fields or spin–orbit coupling. The free electrons' damping isn't calculated, but taken as 0.1 eV. The transitions between bands are smeared by 0.1 eV, and their lifetimes, which would smooth peaks and dips, are left out.", "A reflectance is a flat surface's at normal incidence, and the colour is that of its mirror reflection in daylight. They and ε are means over polarisations. The film is free-standing and has that mean ε, and the sunlight is AM1.5G. The sphere is far smaller than the wavelength, and a value for a range is a mean over photon energy.", "The lowest plasmon is taken as the first energy at which ε₁ rises through zero with an ε₂ under 2, or under 5 if that zero is sharp. The strongest peak of energy loss can lie far higher. Over 8 eV ε₁ often grazes zero, so the plasmon can be many eV wide, and another zero could have counted. Its energy hasn't been tested against measurement."], "values": {"unscreened_plasma_energy_of_free_electrons_eV": 2.98, "lowest_plasmon_eV": 13.42, "interband_onset_eV": null, "reflectance_percent": {"450 nm": 51, "550 nm": 60, "633 nm": 59, "650 nm": 58}, "permittivity_at_633_nm": {"ε1": 5.0, "ε2": 33}, "interband_ε2": {"0.5 eV": 0.82, "0.75 eV": 3.8, "1 eV": 15, "1.25 eV": 17, "1.5 eV": 19, "2 eV": 32, "3 eV": 6.2, "5 eV": 15}, "colour_CIELAB": {"L*": 82, "a*": -3, "b*": 8, "C*": 8}, "sunlight_absorbed_by_an_opaque_piece_percent": 49, "daylight_through_a_10_nm_film_percent": 20, "absorption_of_a_small_sphere_in_water_um2_per_um3": {"400 to 700 nm": 20, "700 to 1350 nm": 3.3}, "mean_interband_ε2_from_800_to_2500_nm": 12}, "structure": {"cell": {"a": 4.397}, "sites": [["Sc", "3c", 0, 0.5, 0.5], ["Hg", "1a", 0, 0, 0], ["O", "1b", 0.5, 0.5, 0.5]], "relaxed_in": "r²SCAN", "starting_structure": "a calculated one from the Open Quantum Materials Database"}, "ground_state": {"method": "r²SCAN", "program": "dft", "energy_above_hull_meV_per_atom": 0, "magnetic_order": "none"}, "notes_on_the_results": {"notes": ["The mean ε₁ first rises through zero at 0.58 eV, but with an ε₂ of 5.1 that is too damped to count as a plasmon. The lowest zero that is sharp, or has little loss, is the plasmon at 13.42 eV.", "Up to 8 eV, the mean ε₂ of the transitions between bands has local peaks of 32 at 1.9 eV, 8.6 at 3.6 eV and 16 at 5.1 eV. It is already over 1 at 0.3 eV, the lowest energy that is looked at, so no onset is given. But it falls under 1 higher up. Counting only energies below 5 eV, it stays there longest from 0.41 eV, and that stretch ends at 0.63 eV. A clear window, in which it stays under 1 just above the plasmon, is looked for only where the plasmon lies under 5 eV.", "Between 0.5 and 5 eV, a small sphere of it in water absorbs with its most prominent peak at 4.04 eV, where its cross-section for each volume is 55 μm² per μm³ and ε is −0.30 + 6.2i. The sphere's plasmon needs ε₁ near −3.5 and a small ε₂."]}, "run_times": {"this_property": ["r²SCAN single point with independent-particle optics (5 atoms, 686 k-points, 72 bands, k·p interpolation between the k-points): 22 s on 4 vCPUs (Intel Xeon)."]}}